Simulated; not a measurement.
{"material": "Ge/Si₀.₅₉₃₇₅Ge₀.₄₀₆₂₅ on Ge(001)", "family": "junctions of silicon, germanium and tin", "design": {"substrate": "Ge", "face": "001", "first": "Ge", "second": "Si0.59375Ge0.40625"}, "junction": "Ge/Si₀.₅₉₃₇₅Ge₀.₄₀₆₂₅ on Ge(001)", "substrate": "Ge", "face": "001", "method": "VASP. Each layer is strained to the substrate's lattice and relaxed in r²SCAN+rVV10. Its band edges are HSE06's, plus the shift that spin–orbit coupling gives the valence edge in r²SCAN. A superlattice of the two, relaxed in r²SCAN, lines them up. An alloy's conduction edge is the centre of its lowest unfolded valley. Its valence edge comes from the centre of its cell's three top levels, split again by the standard three-band formula, with its parents' calculated splitting under this strain and the cell's own strength of spin–orbit coupling.", "check_against_measurements": {"summary": "Against 19 measured junctions on (001), the barrier for holes missed by 0.10 eV on average, which passed narrowly. Most were measured by only one laboratory each, 17 have pure silicon as one side, and only three differ in tin, by up to 10%. The four barriers for electrons all join silicon to alloys with at most 35% germanium, so those in germanium-rich or tin alloys are unchecked, as are junctions of germanium with its tin alloys, the (110) face and the gaps.", "properties": {"barrier for holes": {"bar": "met", "least_change_taken_as_resolved": "0.2 eV"}, "barrier for electrons": {"bar": "missed, with only four measured junctions against the six needed, though those were 0.05 eV off on average", "least_change_taken_as_resolved": "0.2 eV"}}}, "limits": "The atoms are at rest and the interfaces abrupt. Each layer is taken as coherent and uniform, whether or not it could be grown so. This method's gaps are mostly too small, by up to about 0.3 eV in cubic III–V compounds, 0.5 in cubic II–VI ones and 0.9 in ZnO, so it can close a narrow gap that is really open. Against the centre of the top levels in cells of 256 atoms, in r²SCAN without spin–orbit coupling, an alloy's valence edge was mostly within 0.04 eV, but up to 0.12 too low in alloys of very unlike anions, whose highest, partly localised level lay up to 0.18 above it. The small cell also mixes the valleys, so the conduction edge can lie 0.3 eV above the cell's lowest level, and is then uncertain by about 0.1.", "definition": "A barrier is the step in energy that a carrier meets in passing from the first layer into the second, as the mean of the superlattice's two interfaces. For electrons it is the second layer's conduction edge less the first's, and for holes the first layer's valence edge less the second's.", "barriers_eV": {"HSE06": {"electrons": -0.432, "holes": 0.247}, "HSE06 with spin–orbit coupling": {"electrons": -0.432, "holes": 0.33}}, "alignment_as_calculated": "of type II, with electrons in the second layer and holes in the first, whose edges lie 0.28 eV apart", "first_layer": {"material": "Ge", "cell": "four atoms", "unstrained_a_by_Vegards_law_A": 5.65, "mean_strain_in_plane_percent": 0.0, "strain_along_growth_axis_percent": 0.0, "mean_tensile_stress_in_plane_GPa": -0.0, "mean_bond_lengths_A": {"Ge–Ge": 2.447}, "band_gap_eV": {"HSE06": 0.812, "HSE06 with spin–orbit coupling": 0.716}, "HSE06_valleys_above_conduction_edge_eV": {"L": [-0.0, -0.0, 0.0, 0.0], "Γ": [0.09], "Δ": [0.24, 0.24, 0.24], "X": [0.44, 0.44, 0.44]}, "r2SCAN_splitting_of_top_two_valence_bands_eV": 0.0, "structure_before_relaxing": {"cell_A": [[3.995, 0.0, 0.0], [0.0, 3.995, 0.0], [0.0, 0.0, 5.65]], "symbols": ["Ge", "Ge", "Ge", "Ge"], "positions_A": [[0.0, 0.0, 0.706], [1.998, 0.0, 2.119], [1.998, 1.998, 3.531], [0.0, 1.998, 4.944]]}, "structure_after_relaxing": {"cell_A": [[3.995, 0.0, 0.0], [0.0, 3.995, 0.0], [0.0, 0.0, 5.65]], "symbols": ["Ge", "Ge", "Ge", "Ge"], "positions_A": [[0.0, 0.0, 0.706], [1.998, 0.0, 2.119], [1.998, 1.998, 3.531], [0.0, 1.998, 4.944]]}}, "second_layer": {"material": "Si0.59375Ge0.40625", "cell": "one special quasirandom structure of 32 atoms", "unstrained_a_by_Vegards_law_A": 5.521, "mean_strain_in_plane_percent": 2.34, "strain_along_growth_axis_percent": -1.98, "mean_tensile_stress_in_plane_GPa": 3.9, "mean_bond_lengths_A": {"Ge–Ge": 2.456, "Si–Ge": 2.421, "Si–Si": 2.381}, "band_gap_eV": {"HSE06": 0.627, "HSE06 with spin–orbit coupling": 0.614}, "HSE06_valleys_above_conduction_edge_eV": {"Δ": [0.42, 0.42, 0.0], "X": [0.5, 0.5, 0.16], "L": [0.63, 0.62, 0.63, 0.61], "Γ": [1.63]}, "splitting_of_top_two_valence_bands_from_its_parents_under_this_strain_eV": 0.264, "small_cells_own_highest_level_above_the_valence_edge_eV": -0.006, "structure_before_relaxing": {"cell_A": [[7.99, 0.0, 0.0], [0.0, 7.99, 0.0], [0.0, 0.0, 10.805]], "symbols": ["Ge", "Si", "Si", "Si", "Ge", "Ge", "Si", "Si", "Ge", "Si", "Si", "Si", "Si", "Si", "Si", "Ge", "Ge", "Si", "Ge", "Si", "Si", "Ge", "Ge", "Ge", "Si", "Si", "Si", "Ge", "Si", "Ge", "Ge", "Si"], "positions_A": [[0.0, 0.0, 0.675], [1.998, 0.0, 2.026], [1.998, 1.998, 3.377], [0.0, 1.998, 4.727], [0.0, 0.0, 6.078], [1.998, 0.0, 7.428], [1.998, 1.998, 8.779], [0.0, 1.998, 10.13], [0.0, 3.995, 0.675], [1.998, 3.995, 2.026], [1.998, 5.993, 3.377], [0.0, 5.993, 4.727], [0.0, 3.995, 6.078], [1.998, 3.995, 7.428], [1.998, 5.993, 8.779], [0.0, 5.993, 10.13], [3.995, 0.0, 0.675], [5.993, 0.0, 2.026], [5.993, 1.998, 3.377], [3.995, 1.998, 4.727], [3.995, 0.0, 6.078], [5.993, 0.0, 7.428], [5.993, 1.998, 8.779], [3.995, 1.998, 10.13], [3.995, 3.995, 0.675], [5.993, 3.995, 2.026], [5.993, 5.993, 3.377], [3.995, 5.993, 4.727], [3.995, 3.995, 6.078], [5.993, 3.995, 7.428], [5.993, 5.993, 8.779], [3.995, 5.993, 10.13]]}, "structure_after_relaxing": {"cell_A": [[7.99, 0.0, 0.0], [0.0, 7.99, 0.0], [0.0, 0.0, 10.824]], "symbols": ["Ge", "Si", "Si", "Si", "Ge", "Ge", "Si", "Si", "Ge", "Si", "Si", "Si", "Si", "Si", "Si", "Ge", "Ge", "Si", "Ge", "Si", "Si", "Ge", "Ge", "Ge", "Si", "Si", "Si", "Ge", "Si", "Ge", "Ge", "Si"], "positions_A": [[0.015, 0.026, 0.702], [1.993, 0.003, 2.087], [2.008, 2.005, 3.388], [0.033, 2.03, 4.718], [0.014, -0.007, 6.034], [2.025, 0.001, 7.461], [1.977, 2.03, 8.791], [0.03, 2.003, 10.143], [0.012, 3.969, 0.708], [2.023, 3.994, 2.061], [1.976, 5.986, 3.367], [0.009, 5.959, 4.696], [0.038, 4.001, 6.055], [1.995, 3.994, 7.431], [2.03, 5.959, 8.784], [0.034, 5.988, 10.135], [3.979, -0.032, 0.71], [5.997, -0.021, 2.054], [5.981, 2.009, 3.394], [3.961, 2.001, 4.747], [3.982, 0.026, 6.059], [5.966, 0.005, 7.408], [6.015, 2.007, 8.811], [3.964, 2.032, 10.172], [3.983, 4.025, 0.715], [5.968, 4.018, 2.029], [6.014, 5.982, 3.371], [3.987, 5.99, 4.725], [3.958, 3.969, 6.077], [5.996, 3.99, 7.378], [5.958, 5.982, 8.802], [3.961, 5.958, 10.164]]}}, "superlattice_before_relaxing": {"cell_A": [[7.99, 0.0, 0.0], [0.0, 7.99, 0.0], [0.0, 0.0, 33.185]], "symbols": ["Ge", "Ge", "Ge", "Ge", "Ge", "Ge", "Ge", "Ge", "Ge", "Ge", "Ge", "Ge", "Ge", "Ge", "Ge", "Ge", "Ge", "Ge", "Ge", "Ge", "Ge", "Ge", "Ge", "Ge", "Ge", "Ge", "Ge", "Ge", "Ge", "Ge", "Ge", "Ge", "Ge", "Ge", "Ge", "Ge", "Ge", "Ge", "Ge", "Ge", "Ge", "Ge", "Ge", "Ge", "Ge", "Ge", "Ge", "Ge", "Ge", "Si", "Si", "Si", "Ge", "Ge", "Si", "Si", "Ge", "Si", "Si", "Si", "Si", "Si", "Si", "Ge", "Ge", "Si", "Ge", "Si", "Si", "Ge", "Ge", "Ge", "Si", "Si", "Si", "Ge", "Si", "Ge", "Ge", "Si", "Ge", "Si", "Si", "Si", "Ge", "Si", "Si", "Si", "Ge", "Si", "Ge", "Si", "Si", "Si", "Si", "Ge"], "positions_A": [[7.99, 7.99, 0.706], [1.998, 7.99, 2.119], [1.998, 1.998, 3.531], [7.99, 1.998, 4.944], [7.99, 7.99, 6.356], [1.998, 7.99, 7.769], [1.998, 1.998, 9.181], [7.99, 1.998, 10.594], [7.99, 7.99, 12.006], [1.998, 7.99, 13.419], [1.998, 1.998, 14.831], [7.99, 1.998, 16.244], [7.99, 3.995, 0.706], [1.998, 3.995, 2.119], [1.998, 5.993, 3.531], [7.99, 5.993, 4.944], [7.99, 3.995, 6.356], [1.998, 3.995, 7.769], [1.998, 5.993, 9.181], [7.99, 5.993, 10.594], [7.99, 3.995, 12.006], [1.998, 3.995, 13.419], [1.998, 5.993, 14.831], [7.99, 5.993, 16.244], [3.995, 7.99, 0.706], [5.993, 7.99, 2.119], [5.993, 1.998, 3.531], [3.995, 1.998, 4.944], [3.995, 7.99, 6.356], [5.993, 7.99, 7.769], [5.993, 1.998, 9.181], [3.995, 1.998, 10.594], [3.995, 7.99, 12.006], [5.993, 7.99, 13.419], [5.993, 1.998, 14.831], [3.995, 1.998, 16.244], [3.995, 3.995, 0.706], [5.993, 3.995, 2.119], [5.993, 5.993, 3.531], [3.995, 5.993, 4.944], [3.995, 3.995, 6.356], [5.993, 3.995, 7.769], [5.993, 5.993, 9.181], [3.995, 5.993, 10.594], [3.995, 3.995, 12.006], [5.993, 3.995, 13.419], [5.993, 5.993, 14.831], [3.995, 5.993, 16.244], [0.015, 0.026, 17.652], [1.993, 0.003, 19.037], [2.008, 2.005, 20.338], [0.033, 2.03, 21.668], [0.014, 7.983, 22.984], [2.025, 0.001, 24.411], [1.977, 2.03, 25.741], [0.03, 2.003, 27.093], [0.012, 3.969, 17.658], [2.023, 3.994, 19.011], [1.976, 5.986, 20.317], [0.009, 5.959, 21.646], [0.038, 4.001, 23.005], [1.995, 3.994, 24.381], [2.03, 5.959, 25.734], [0.034, 5.988, 27.085], [3.979, 7.959, 17.66], [5.997, 7.969, 19.004], [5.981, 2.009, 20.344], [3.961, 2.001, 21.697], [3.982, 0.026, 23.009], [5.966, 0.005, 24.358], [6.015, 2.007, 25.761], [3.964, 2.032, 27.122], [3.983, 4.025, 17.665], [5.968, 4.018, 18.979], [6.014, 5.982, 20.321], [3.987, 5.99, 21.675], [3.958, 3.969, 23.027], [5.996, 3.99, 24.328], [5.958, 5.982, 25.752], [3.961, 5.958, 27.114], [0.015, 0.026, 28.476], [1.993, 0.003, 29.86], [2.008, 2.005, 31.162], [0.033, 2.03, 32.491], [0.012, 3.969, 28.482], [2.023, 3.994, 29.835], [1.976, 5.986, 31.141], [0.009, 5.959, 32.47], [3.979, 7.959, 28.484], [5.997, 7.969, 29.827], [5.981, 2.009, 31.167], [3.961, 2.001, 32.52], [3.983, 4.025, 28.488], [5.968, 4.018, 29.802], [6.014, 5.982, 31.145], [3.987, 5.99, 32.498]]}, "superlattice_after_relaxing": {"cell_A": [[7.99, 0.0, 0.0], [0.0, 7.99, 0.0], [0.0, 0.0, 33.185]], "symbols": ["Ge", "Ge", "Ge", "Ge", "Ge", "Ge", "Ge", "Ge", "Ge", "Ge", "Ge", "Ge", "Ge", "Ge", "Ge", "Ge", "Ge", "Ge", "Ge", "Ge", "Ge", "Ge", "Ge", "Ge", "Ge", "Ge", "Ge", "Ge", "Ge", "Ge", "Ge", "Ge", "Ge", "Ge", "Ge", "Ge", "Ge", "Ge", "Ge", "Ge", "Ge", "Ge", "Ge", "Ge", "Ge", "Ge", "Ge", "Ge", "Ge", "Si", "Si", "Si", "Ge", "Ge", "Si", "Si", "Ge", "Si", "Si", "Si", "Si", "Si", "Si", "Ge", "Ge", "Si", "Ge", "Si", "Si", "Ge", "Ge", "Ge", "Si", "Si", "Si", "Ge", "Si", "Ge", "Ge", "Si", "Ge", "Si", "Si", "Si", "Ge", "Si", "Si", "Si", "Ge", "Si", "Ge", "Si", "Si", "Si", "Si", "Ge"], "positions_A": [[7.992, 7.989, 0.66], [1.989, 7.989, 2.102], [1.99, 1.998, 3.516], [7.991, 1.998, 4.939], [7.99, 7.989, 6.35], [1.998, 7.989, 7.763], [1.997, 1.997, 9.179], [7.99, 1.995, 10.598], [7.99, 7.991, 12.021], [2.005, 7.992, 13.432], [2.006, 2.0, 14.848], [7.987, 1.997, 16.245], [7.992, 3.997, 0.668], [1.991, 3.998, 2.103], [1.995, 5.994, 3.518], [7.988, 5.993, 4.932], [7.989, 3.997, 6.35], [1.998, 3.996, 7.764], [1.997, 5.994, 9.181], [7.99, 5.995, 10.599], [7.99, 3.994, 12.012], [1.999, 3.993, 13.425], [2.002, 5.99, 14.839], [7.994, 5.993, 16.247], [3.993, 8.012, 0.699], [6.002, 7.996, 2.097], [6.0, 1.998, 3.519], [3.995, 1.997, 4.926], [3.995, 7.991, 6.345], [5.992, 7.99, 7.764], [5.993, 1.997, 9.18], [3.995, 1.997, 10.594], [3.995, 7.99, 12.009], [5.985, 7.99, 13.433], [5.984, 2.001, 14.844], [3.998, 2.022, 16.281], [3.993, 3.975, 0.696], [5.999, 3.99, 2.099], [5.995, 5.994, 3.508], [3.997, 5.993, 4.927], [3.996, 3.995, 6.345], [5.992, 3.996, 7.765], [5.993, 5.994, 9.181], [3.995, 5.993, 10.595], [3.995, 3.995, 12.009], [5.991, 3.995, 13.426], [5.987, 5.989, 14.846], [3.991, 5.967, 16.27], [-0.0, 0.001, 17.666], [1.993, 0.003, 19.031], [2.003, 2.006, 20.335], [0.037, 2.031, 21.675], [0.016, 7.98, 22.985], [2.026, -0.0, 24.413], [1.977, 2.031, 25.743], [0.034, 2.004, 27.095], [0.002, 3.994, 17.66], [2.025, 3.992, 19.0], [1.982, 5.984, 20.312], [0.012, 5.956, 21.643], [0.041, 4.003, 23.007], [1.996, 3.994, 24.384], [2.031, 5.957, 25.736], [0.036, 5.987, 27.088], [3.995, 7.985, 17.678], [5.997, 7.969, 19.03], [5.986, 2.012, 20.356], [3.957, 2.003, 21.695], [3.98, 0.028, 23.01], [5.965, 0.005, 24.359], [6.017, 2.008, 25.764], [3.963, 2.034, 27.128], [3.993, 3.999, 17.661], [5.966, 4.018, 18.988], [6.008, 5.979, 20.333], [3.982, 5.988, 21.682], [3.956, 3.967, 23.031], [5.997, 3.99, 24.33], [5.957, 5.982, 25.756], [3.958, 5.955, 27.12], [0.02, 0.028, 28.475], [1.994, 0.003, 29.867], [2.007, 2.001, 31.178], [0.022, 2.002, 32.494], [0.014, 3.968, 28.486], [2.018, 3.994, 29.851], [1.97, 5.991, 31.155], [-0.003, 5.989, 32.481], [3.976, 7.958, 28.484], [5.997, 7.969, 29.814], [5.982, 1.999, 31.159], [3.972, 1.997, 32.516], [3.982, 4.025, 28.502], [5.973, 4.018, 29.808], [6.022, 5.993, 31.135], [3.999, 5.995, 32.48]]}, "run_times": ["r²SCAN+rVV10 relaxation of a strained layer in VASP, 2 runs (4 to 32 atoms): 76 to 932 s each on 16 vCPUs (AMD EPYC, Intel Xeon).", "r²SCAN and HSE06 levels of a strained layer in VASP, 2 runs (4 to 32 atoms): 237 to 1,093 s each on 16 vCPUs (Intel Xeon).", "r²SCAN levels of a strained layer, without and with spin–orbit coupling, in VASP, 2 runs (4 to 32 atoms): 44 to 537 s each on 16 vCPUs (AMD EPYC).", "r²SCAN relaxation of the superlattice in VASP (96 atoms): 989 s on 60 vCPUs (AMD EPYC)."]}